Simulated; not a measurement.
{"formula": "BaYAuTe2S", "space_group": "Cmcm", "property": "Mössbauer parameters", "of": {"nucleus": "197Au"}, "method": {"name": "r²SCAN+rVV10", "program": "dft", "known_error": "Those of linear gold(I) were 11 to 38% too small, and those of square-planar gold(III) up to 1.9 mm/s off, most of all where the measured one is near zero."}, "notes": ["Spin–orbit coupling is left out, which can move the gradients at and beside Au and Te. In our tests it moved some heavy elements' by next to nothing, and Bi's in Bi₂Se₃ by over half.", "The remaining notes are on the crystal's structure and ground state.", "Without spin–orbit coupling, a narrow gap in r²SCAN+rVV10 of a compound of Sb, Te, Hg or Tl can be too wide as well as too narrow."], "values": {"sites": {"Au": {"isomer_shift_mm_per_s": null, "quadrupole_splitting_mm_per_s": -0.26, "Vzz_1e21_V_per_m2": -2.25, "asymmetry": 0.75, "Vzz_axis": "along c"}}}, "structure": {"cell": {"a": 4.35, "b": 14.744, "c": 10.708}, "sites": [["Ba", "4c", 0, 0.2715, 0.25], ["Y", "4a", 0, 0, 0], ["Au", "4c", 0, 0.5232, 0.25], ["Te", "8f", 0, 0.3561, 0.5544], ["S", "4c", 0, 0.9311, 0.25]], "relaxed_in": "r²SCAN+rVV10", "starting_structure": "a calculated one from the Open Quantum Materials Database"}, "ground_state": {"method": "r²SCAN+rVV10", "program": "dft", "energy_above_hull_meV_per_atom": 73, "magnetic_order": "none"}, "notes_on_the_results": {"notes": ["The parameters are for atoms at rest. Velocities are for the γ ray of 77.3 keV. The splitting has the sign of eQVzz, for the ground level's tabulated quadrupole moment Q of +547 mb (Stone, IAEA, INDC(NDS)-0833, 2021).", "At Au the isomer shift comes out as −1.27 mm/s.", "By Löwdin's projections in the DFT code, Au's d orbitals hold 9.74 electrons, and dxy + dx²−y² − (dxz + dyz)/2 − dz² is +0.01, with z along the axis of Vzz. These counts move charge from anions to cations, so they compare only between sites with like neighbours, and to about 0.03 electron. A positive imbalance makes Vzz more positive, but uneven p orbitals, which aren't counted, often outweigh it.", "The isomer shift is against a source in Pt, from the density at the nucleus by a straight line that is fitted to the measured shifts of 12 sites. It misses those by nearly a fifth of their range, so the shift isn't given as a value."]}, "run_times": {"this_property": ["r²SCAN+rVV10 single point with electric field gradients (12 atoms, 120 k-points): 28 s on 4 vCPUs (Intel Xeon).", "r²SCAN+rVV10 single point (12 atoms, 120 k-points): 29 s on 4 vCPUs (AMD EPYC).", "Together these used 3.8 vCPU-minutes."]}}